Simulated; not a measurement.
{"formula": "CaAgBi", "space_group": "P6_3mc", "property": "point defect", "of": {"defect": "Te on Bi's site"}, "method": {"name": "HSE06 supercell at one k-point, with the atoms held where r²SCAN+rVV10 left them after a search in PBEsol, and corrected for its size", "program": "VASP 6.6.1, with our DFT code for the band gap and the permittivities, and pydefect 0.10.1 for the correction", "known_error": "Twenty donors' levels were 0.13 eV from measured ones on average, but the eight deeper than 0.1 eV were 0.3 off and the worst 1.2; those tests had no host whose gap r²SCAN closes."}, "notes": ["Charges from +1 to −1 were calculated, in a supercell of 48 atoms whose images lie 9.7 Å apart. There, at one mean-value k-point, away from Γ, VASP relaxed eleven defect structures with PBEsol, and then, with r²SCAN+rVV10, the best at each charge that the defect held. A relaxation stops, often at its first step in the second functional, once it is predicted to gain under 4 meV more in the first or 8 meV in the second, and that gain is counted. One that runs out of steps may have up to 50 meV left. The size correction (after Kumagai and Oba) uses a static permittivity of 27 to 34 by axis, from our DFT code's perturbation theory with r²SCAN. That functional gives this crystal a direct gap of only 0.12 eV, so the permittivity is a rough one, from a coarse k-mesh that avoids the points of high symmetry.", "A shallow level's depth isn't the hybrid's own, since the model takes its mass and permittivity from the study in r²SCAN."], "caution": "Some of these results are doubtful; see the notes after them.", "structure": {"cell": {"a": 4.826, "c": 7.761}, "sites": [["Ca", "2a", 0, 0, 0], ["Ag", "2b", "1/3", "2/3", 0.1828], ["Bi", "2b", "1/3", "2/3", 0.7842]], "relaxed_in": "r²SCAN+rVV10", "starting_structure": "a calculated one from the Materials Project"}, "values": {"host_band_gap_eV": 0.13, "stable_charges": [1, 0], "transition_levels": [{"charges": "+1/0", "above_valence_band_eV": 0.13, "below_conduction_band_eV": 0.0, "kind": "shallow donor"}]}, "ground_state": {"method": "r²SCAN+rVV10", "program": "our DFT code", "energy_above_hull_meV_per_atom": 0, "magnetic_order": "none"}, "notes_on_the_results": {"notes": ["VASP then ran HSE06 on two of the defect's structures and on the perfect cell, with the atoms held. Those are the states that were stable in r²SCAN or might become so, and the hybrid hasn't tested any other charge. The valence-band top is the perfect cell's highest level, moved by r²SCAN's step from its k-point to the true top, and the gap of 0.1 eV is HSE06's by our DFT code. Spin–orbit coupling is left out, and may narrow that gap by up to about 1 eV.", "As the Fermi level rises through the gap, the defect's charge goes from +1 to 0. (+1/0) is shallow: no deeper state of its electron was found, and a hydrogen-like model with a calculated band mass of 0.13 free-electron masses binds it by under 0.01 eV. No negative state was found to be stable in the gap.", "Counting from the valence-band top, the study from r²SCAN+rVV10's energies, in the same gap, has (+1/0) shallow, under 0.01 eV from the conduction-band bottom by a hydrogen-like model.", "At a charge of +1, it has 3 Ag at 2.93 to 2.99 Å and 6 Ca at 3.26 to 3.54 Å, where Bi had 4 Ag at 2.90 to 3.09 Å and 6 Ca at 3.25 to 3.55 Å (of which 1 Ag is now 3.70 Å away).", "At a charge of −1 the extra electrons spread widely from each of the search's usual starting structures that settled in PBEsol, whose conduction band lies too low. So four distorted starting structures were relaxed again at a k-point where that band lies 0.41 eV higher. None gave a settled structure with those electrons localised in the gap. A DX centre isn't ruled out.", "With so narrow a gap in r²SCAN the bands are far from parabolic, so the band mass is rough, and so is a shallow level's depth. Only the nearest neighbours are listed, so longer bonds may be left out.", "The remaining notes are on the crystal's structure and ground state.", "In r²SCAN+rVV10, a gap as narrow as this crystal's is often half the real one, or less.", "Spin–orbit coupling takes the ground state's density of states at the Fermi level from 0.00 to 0.04 per eV per atom."]}, "run_times": {"this_property": ["Our DFT code, r²SCAN single point, 2 runs (6 atoms): 6 s (75 k-points) and 9 s (320 k-points) on 4 vCPUs (AMD EPYC).", "Our DFT code, r²SCAN single point with band energies, 6 runs (6 atoms): from 9 s (196 k-points, bands at 3 k-points) to 20 s (196 k-points, bands at 88 k-points) on 4 vCPUs (AMD EPYC), summing to 73 s.", "Our DFT code, HSE06 single point with band energies, 4 runs (6 atoms, 144 k-points): from 43 s (bands at 2 k-points) to 2.6 min (bands at 13 k-points) on 16 vCPUs (AMD EPYC), summing to 8.4 min.", "Our DFT code, r²SCAN DFPT permittivity and Born charges with their ground state (6 atoms, 75 k-points): 3.6 min on 4 vCPUs (AMD EPYC).", "Our DFT code, r²SCAN DFPT Γ-point phonons with their ground state (6 atoms, 75 k-points): 12 min on 4 vCPUs (AMD EPYC).", "pydefect, finite-size charge corrections, 11 runs: 2 to 3 s each on 4 vCPUs, summing to 27 s.", "Its runs, timed or not, include those on the perfect crystal, and the semilocal search for the defect's structures."]}}